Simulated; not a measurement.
{"formula": "Ti3O3N2", "space_group": "Cm", "property": "electric field gradients and quadrupole couplings", "method": {"name": "r²SCAN", "program": "dft", "known_error": "In our tests on 74 crystals, 83 quadrupole couplings of various elements lay typically 10% from the measured ones, and within 25% four times in five, though small ones can be far off."}, "notes": ["The gradients are for atoms at rest. Vzz is the tensor's principal value of largest size. A coupling is the size of eQVzz/h, for the isotope's tabulated quadrupole moment Q (Stone, IAEA, INDC(NDS)-0833, 2021). A site's number counts its element's sites in the structure's order.", "The remaining notes are on the crystal's structure and ground state.", "The gap in r²SCAN is typically 20 to 30% too narrow, by our tests."], "caution": "Some of these results are doubtful; see the notes after them.", "structure": {"cell": {"a": 9.812, "b": 3.777, "c": 9.899, "beta": 90.57}, "sites": [["Ti", "2a", 0, 0, 0], ["Ti", "2a", 0.0079, 0, 0.3932], ["Ti", "2a", 0.0652, 0, 0.6951], ["Ti", "2a", 0.675, 0, 0.1936], ["Ti", "2a", 0.7204, 0, 0.4966], ["Ti", "2a", 0.73, 0, 0.8882], ["O", "2a", 0.1121, 0, 0.1842], ["O", "2a", 0.5503, 0, 0.0184], ["O", "2a", 0.6155, 0, 0.6898], ["O", "2a", 0.8186, 0, 0.3256], ["O", "2a", 0.909, 0, 0.8215], ["O", "2a", 0.9099, 0, 0.559], ["N", "2a", 0.1694, 0, 0.8663], ["N", "2a", 0.1708, 0, 0.5209], ["N", "2a", 0.5591, 0, 0.3649], ["N", "2a", 0.8192, 0, 0.0599]], "relaxed_in": "r²SCAN", "starting_structure": "a calculated one from the Alexandria database"}, "values": {"sites": {"Ti1": {"Vzz_1e21_V_per_m2": -5.08, "asymmetry": 0.51, "isotope": "49Ti", "quadrupole_coupling_size_MHz": 30.3, "highest_NQR_line_MHz": 6.32}, "Ti2": {"Vzz_1e21_V_per_m2": 5.25, "asymmetry": 0.52, "isotope": "49Ti", "quadrupole_coupling_size_MHz": 31.4, "highest_NQR_line_MHz": 6.53}, "Ti3": {"Vzz_1e21_V_per_m2": -4.31, "asymmetry": 0.06, "isotope": "49Ti", "quadrupole_coupling_size_MHz": 25.7, "highest_NQR_line_MHz": 5.51}, "Ti4": {"Vzz_1e21_V_per_m2": -5.22, "asymmetry": 0.22, "isotope": "49Ti", "quadrupole_coupling_size_MHz": 31.2, "highest_NQR_line_MHz": 6.65}, "Ti5": {"Vzz_1e21_V_per_m2": 4.99, "asymmetry": 0.54, "isotope": "49Ti", "quadrupole_coupling_size_MHz": 29.8, "highest_NQR_line_MHz": 6.2}, "Ti6": {"Vzz_1e21_V_per_m2": -3.63, "asymmetry": 0.78, "isotope": "49Ti", "quadrupole_coupling_size_MHz": 21.7, "highest_NQR_line_MHz": 4.35}, "O1": {"Vzz_1e21_V_per_m2": -1.92, "asymmetry": 0.69, "isotope": "17O", "quadrupole_coupling_size_MHz": 1.19, "highest_NQR_line_MHz": 0.331}, "O2": {"Vzz_1e21_V_per_m2": 1.19, "asymmetry": 0.53, "isotope": "17O", "quadrupole_coupling_size_MHz": 0.736, "highest_NQR_line_MHz": 0.21}, "O3": {"Vzz_1e21_V_per_m2": -1.38, "asymmetry": 0.5, "isotope": "17O", "quadrupole_coupling_size_MHz": 0.854, "highest_NQR_line_MHz": 0.245}, "O4": {"Vzz_1e21_V_per_m2": -1.54, "asymmetry": 0.96, "isotope": "17O", "quadrupole_coupling_size_MHz": 0.954, "highest_NQR_line_MHz": 0.254}, "O5": {"Vzz_1e21_V_per_m2": 1.36, "asymmetry": 0.47, "isotope": "17O", "quadrupole_coupling_size_MHz": 0.841, "highest_NQR_line_MHz": 0.243}, "O6": {"Vzz_1e21_V_per_m2": 1.55, "asymmetry": 0.15, "isotope": "17O", "quadrupole_coupling_size_MHz": 0.96, "highest_NQR_line_MHz": 0.287}, "N1": {"Vzz_1e21_V_per_m2": -1.04, "asymmetry": 0.8, "Vzz_axis": "towards a neighbouring Ti", "isotope": "14N", "quadrupole_coupling_size_MHz": 0.512, "highest_NQR_line_MHz": 0.487}, "N2": {"Vzz_1e21_V_per_m2": 0.33, "asymmetry": 0.89, "Vzz_axis": "towards a neighbouring Ti", "isotope": "14N", "quadrupole_coupling_size_MHz": 0.163, "highest_NQR_line_MHz": 0.158}, "N3": {"Vzz_1e21_V_per_m2": -0.88, "asymmetry": 0.78, "Vzz_axis": "at 77° to its shortest bond (to Ti)", "isotope": "14N", "quadrupole_coupling_size_MHz": 0.437, "highest_NQR_line_MHz": 0.412}, "N4": {"Vzz_1e21_V_per_m2": 2.25, "asymmetry": 0.85, "Vzz_axis": "along b", "isotope": "14N", "quadrupole_coupling_size_MHz": 1.11, "highest_NQR_line_MHz": 1.07}}}, "ground_state": {"method": "r²SCAN", "program": "dft", "energy_above_hull_meV_per_atom": 36, "magnetic_order": "none"}, "notes_on_the_results": {"notes": ["By Löwdin's projections, N1's p orbital along the axis of Vzz holds 1.44 electrons, and the two across it 1.40 each on average; N3's p orbital along the axis of Vzz holds 1.45 electrons, and the two across it 1.39 each on average; N4's p orbital along the axis of Vzz holds 1.36 electrons, and the two across it 1.38 each on average. These counts move charge from anions to cations, so they compare only between sites with like neighbours, and to about 0.03 electron. In our tests an imbalance of under 0.2 electron followed the gradient poorly.", "Where the asymmetry is near 1, Vzz's sign and axis say little.", "The remaining notes are on the crystal's structure and ground state.", "Another structure of this formula, one from the Materials Project in space group Cm too but with its atoms arranged differently, lies 26 meV per atom below the crystal."]}, "run_times": {"this_property": ["r²SCAN single point with electric field gradients (16 atoms, 240 k-points): 15 s on 16 vCPUs (AMD EPYC).", "r²SCAN single point (16 atoms, 240 k-points): 14 s on 16 vCPUs (AMD EPYC).", "Together these used 7.7 vCPU-minutes."]}}